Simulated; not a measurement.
{"formula": "Ba2HfS4", "space_group": "I4/mmm", "property": "band gap under pressure", "method": {"name": "r²SCAN+rVV10, from cells of slightly less and more volume with the shape and atoms relaxed, at 0 K", "program": "dft", "known_error": "In our tests of r²SCAN on nine mostly stiff crystals without moments, the gap's dE/d ln V was on average 1.0 eV from the measured one and its dE/dP 7 meV per GPa, though a soft crystal's error per GPa can be many times that."}, "notes": ["The slopes leave out spin–orbit coupling, which can change them.", "The remaining notes are on the crystal's structure and ground state.", "The gap in r²SCAN+rVV10 is typically 20 to 30% too narrow, by our tests."], "values": {"gap_slope_with_pressure_meV_per_GPa": -25.0, "gap_slope_with_log_volume_eV": 1.6, "least_direct_gap_slope_with_log_volume_eV": 2.81, "hydrostatic_bulk_modulus_GPa": 64.0}, "structure": {"cell": {"a": 4.925, "c": 15.732}, "sites": [["Ba", "4e", 0, 0, 0.3579], ["Hf", "2a", 0, 0, 0], ["S", "4c", 0, 0.5, 0], ["S", "4e", 0, 0, 0.1625]], "relaxed_in": "r²SCAN+rVV10", "starting_structure": "a calculated one from the Materials Project"}, "ground_state": {"method": "r²SCAN+rVV10", "program": "dft", "energy_above_hull_meV_per_atom": 1, "band_gap_eV": 1.14, "band_gap_with_spin_orbit_eV": 1.13, "magnetic_order": "none"}, "notes_on_the_results": {"notes": ["With 2% less and more volume (steps of 0.02 in ln V), and the shape and atoms relaxed, the pressure changes by +1.34 and −1.22 GPa, which is a bulk modulus of 64.0 GPa. Each 1% of volume changes a by 0.33% and c by 0.35%.", "The r²SCAN+rVV10 gap changes by −34 meV when squeezed and by +30 meV when stretched, so dE/d ln V is 1.60 eV and dE/dP is −25.0 meV per GPa.", "The least direct gap changes by −59 meV when squeezed and by +54 meV when stretched, so its dE/d ln V is 2.81 eV and its dE/dP is −43.9 meV per GPa."]}, "run_times": {"this_property": ["r²SCAN+rVV10 relaxation in a fixed cell, 5 runs (7 atoms, 243 k-points): from 9 s (1 step) to 49 s (5 steps) on 16 vCPUs, summing to 95 s.", "r²SCAN+rVV10 single point with band energies, 3 runs (7 atoms, 75 k-points, bands at 30 k-points): 6 to 11 s each on 4 vCPUs (AMD EPYC), summing to 27 s.", "Together these used 27 vCPU-minutes."]}}